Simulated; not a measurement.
{"formula": "Nb3BP", "space_group": "Cmcm", "property": "electric field gradients and quadrupole couplings", "method": {"name": "r²SCAN", "program": "dft", "known_error": "In our tests on 74 crystals, 83 quadrupole couplings of various elements lay typically 10% from the measured ones, and within 25% four times in five, though small ones can be far off."}, "notes": ["The gradients are for atoms at rest. Vzz is the tensor's principal value of largest size. A coupling is the size of eQVzz/h, for the isotope's tabulated quadrupole moment Q (Stone, IAEA, INDC(NDS)-0833, 2021). A site's number counts its element's sites in the structure's order."], "caution": "Some of these results are doubtful; see the notes after them.", "values": {"sites": {"Nb1": {"Vzz_1e21_V_per_m2": -13.2, "asymmetry": 0.45, "isotope": "93Nb", "quadrupole_coupling_size_MHz": 102, "highest_NQR_line_MHz": 16.8}, "Nb2": {"Vzz_1e21_V_per_m2": 4.81, "asymmetry": 0.24, "isotope": "93Nb", "quadrupole_coupling_size_MHz": 37.3, "highest_NQR_line_MHz": 6.18}, "B": {"Vzz_1e21_V_per_m2": -0.32, "asymmetry": 0.39, "Vzz_axis": "towards a neighbouring Nb", "isotope": "11B", "quadrupole_coupling_size_MHz": 0.315, "highest_NQR_line_MHz": 0.162}, "P": {"Vzz_1e21_V_per_m2": -2.37, "asymmetry": 0.77}}}, "structure": {"cell": {"a": 3.376, "b": 10.408, "c": 8.298}, "sites": [["Nb", "4c", 0, 0.068, 0.25], ["Nb", "8f", 0, 0.3613, 0.0617], ["B", "4a", 0, 0, 0], ["P", "4c", 0, 0.7448, 0.25]], "relaxed_in": "r²SCAN", "starting_structure": "a calculated one from the Open Quantum Materials Database"}, "ground_state": {"method": "r²SCAN", "program": "dft", "energy_above_hull_meV_per_atom": 99, "magnetic_order": "none"}, "notes_on_the_results": {"notes": ["By Löwdin's projections, B's p orbital along the axis of Vzz holds 0.91 electrons, and the two across it 0.88 each on average. These counts move charge from anions to cations, so they compare only between sites with like neighbours, and to about 0.03 electron. In our tests an imbalance of under 0.2 electron followed the gradient poorly.", "At Nb1, Nb2 and P, a coarser mesh of k-points may change the gradient by up to a quarter, or by 0.04 × 10²¹ V/m² where it is small."]}, "run_times": {"this_property": ["r²SCAN single point with electric field gradients, 2 runs (10 atoms): 8 s (1,280 k-points) and 13 s (2,688 k-points) on 16 vCPUs (AMD EPYC).", "r²SCAN single point (10 atoms, 600 k-points): 40 s on 4 vCPUs (Intel Xeon).", "Together these used 8.3 vCPU-minutes."]}}